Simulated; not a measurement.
{"step": "a step that breaks N4–H286, Al195–O217, Al196–O234, Al224–O245 and O264–H287 and forms N4–H287, Al195–O264, O217–Al224, Al220–O282 and O245–H286, which the search gave in place of N–H + H on an anion → bare N + H₂, in a cell of charge +1", "site": "a dangling bond on N, backed by three Ga", "place": "1.1 Å into the GaN from interface 2, the N face, (000-1), of GaN under Al₂O₃", "stack": "Al₂O₃ on GaN(0001)", "model": "The clean cell has 285 atoms and is 11.5 × 11.5 Å in the plane. It repeats 13 Å of GaN and 11 Å of amorphous Al₂O₃, with no vacuum. The cell is a periodic stack of 13 Å of GaN(0001), at its own r²SCAN lattice in the plane, and 11 Å of amorphous Al₂O₃, of about 3.2 g/cm³. The channel's two faces have 14 Ga–O, 12 N–Al, 3 N–H and 1 Ga–H bonds. The film has just enough oxygen to close every shell. The learned potentials NEP89 and PET-MAD melted the film and cooled it over about 110 ps, with restraints that kept the faces' chosen bonds, the layers and a small dipole, and hindered its crystallising. It was chosen from several such quenches for a clean gap and a weak field in the channel, in r²SCAN. r²SCAN made and undid 24 defects in it, to let it settle, and relaxed its atoms and its period. A real interface has many local structures, and this is only one model. The disorder of so small a cell leaves a built-in field of about 0.9 V/nm in the film, in HSE06, which shifts its levels with depth. The Al₂O₃ has partly ordered, following the crystal, with its O in five planes, so it is no true glass, though its band edges are taken as the glass's.", "method": "Plane-wave PAW DFT in our DFT code, with waves that fade out about a cutoff of 510 eV and end at 561, the one k-point (¼, ¼, ¼) and 0.01 eV of Gaussian smearing. A model of springs sketched routes for this step, with its possible partners and the sides from which they meet. PET-MAD and another learned potential followed those, and proposed 2 routes. The meta-GGA r²SCAN took a single point at each one's top, and relaxed the ends of each, with all atoms free in a fixed lattice. It ran a climbing-image nudged elastic band of five inner images on 1 of them. The screened hybrid HSE06 then relaxed that route's ends and band again. The values in the double range-separated hybrid HISS are single points on HSE06's structures. A charge's periodic images are removed by this study's own solution of Komsa and Pasquarello's model for layered dielectrics. A band edge is the bulk's in the same functional, lined up by the potential in its layer. Every functional's start, top and end were solved with a search for lower electronic states. This is one step at one site of one model, and another mechanism can be lower. The energies have no vibrations, tunnelling or temperature.", "known_errors": "Against 10 measured activation energies of H₂'s reaction with dangling bonds and of the H's loss, with zero-point terms, HSE06 was 0.35 eV off on average (16% of their size). That missed our marks, but beat predicting no change between like cases. The others' mean misses were: HISS 0.36 eV (17%), r²SCAN 0.39 eV (18%). At the Si and Ge of a channel, its barriers counted from H₂ in the gas were on average 0.33 eV too low (21%), and its energies to free an H atom 0.48 eV too high (18%). Some of the measured barriers count from H₂ dissolved in the oxide, which could move that first error by 0.1 eV (6%) either way. Those are all in Si, SiGe, SiC or SiO₂, and no other material's, passivant's or step's energy was checked. This stack's HSE06 barrier for holes from GaN into amorphous Al₂O₃, at its (0001) face, is 0.65 eV (60%) under the median of 5 laboratories' measurements, which span 1.4 eV. This stack's HSE06 barrier for holes from GaN into amorphous Al₂O₃, at its (000-1) face, is 0.56 eV (28%) under one laboratory's measurement. This stack's HSE06 barrier for electrons from GaN into amorphous Al₂O₃, at its (0001) face, is 0.40 eV (18%) under one laboratory's measurement. In 162 cases drawn at random, a wider search from another seed found a top over 0.1 eV lower in r²SCAN for 11, by up to 1.05 eV (65% of its barrier). In 124 cases, VASP's r²SCAN barrier on the same structures differed by 0.01 eV on average (0.9%). A site alone was relaxed once from the clean stack's structure, with no search for lower forms. ", "notes": ["The path was begun for the named step, so a more direct one between these ends can be much lower.", "In HSE06 and r²SCAN the step between the relaxed ends differs from its name, as O245–H286 also forms and H286–H287 is parted at both ends."], "conventions": "The reaction energy is the end's less the start's. Each is this route's own local minimum, with the reactants or the products side by side, and their lowest form can lie well under it. Atoms keep their numbers in the clean stack, but for added ones and the site's own H, which follow those, and z runs across the layers. Each near atom is given in one periodic image, so a bond may cross the cell's edge. An IAO charge is an atom's charge in our DFT code's intrinsic atomic orbitals. This thin cell's gap is wider than the bulk's, so it can hold a carrier on atoms that it would leave in a thick layer.", "bonds_in_HSE06": {"broken": ["N4–H286", "Al195–O217", "Al196–O234", "Al224–O245", "O264–H287"], "formed": ["N4–H287", "Al195–O264", "O217–Al224", "Al220–O282", "O245–H286"]}, "barrier_eV": {"HSE06": 0.99, "HISS": 1.18, "r²SCAN": 0.87}, "reverse_barrier_eV": {"HSE06": 1.24, "HISS": 1.45, "r²SCAN": 1.14}, "reaction_energy_eV": {"HSE06": -0.25, "HISS": -0.27, "r²SCAN": -0.28}, "eV over the neutral dangling bond alone, H₂ in the gas and a hole at the valence edge of GaN": {"start": {"HSE06": -3.54, "HISS": -3.98, "r²SCAN": -2.7}, "top": {"HSE06": -2.55, "HISS": -2.8, "r²SCAN": -1.84}, "end": {"HSE06": -3.79, "HISS": -4.25, "r²SCAN": -2.98}}, "agreement_of_the_functionals": {"spread_of_the_barrier": "0.31 eV, or 31% of HSE06's barrier", "all_give_the_reaction_energy_one_sign": true}, "paths": {"HSE06": {"distance_along_it_angstrom": [0.0, 1.74, 3.32, 4.83, 6.2, 7.81, 9.34], "uncorrected_energy_eV": [0.0, 0.37, 0.48, 0.45, 0.99, -0.04, -0.21], "lengths_angstrom": {"N4–H286": [1.01, 1.02, 1.03, 1.03, 1.31, 2.97, 3.31], "N4–H287": [2.99, 2.01, 1.08, 1.04, 1.02, 1.01, 1.02], "Al195–O217": [1.87, 2.77, 3.31, 3.06, 3.29, 3.15, 3.08], "Al195–O264": [2.92, 2.03, 1.83, 1.86, 1.83, 1.84, 1.82], "Al196–O234": [2.13, 2.17, 2.39, 2.11, 2.15, 2.2, 2.46], "O217–Al224": [3.32, 3.37, 3.65, 3.47, 3.38, 3.24, 1.99], "Al220–O282": [2.69, 2.07, 1.95, 2.02, 2.03, 2.09, 2.07], "Al224–O245": [1.94, 1.95, 1.95, 1.97, 2.66, 2.53, 2.99], "O245–H286": [2.84, 2.7, 2.69, 2.29, 1.28, 0.97, 0.99], "O264–H287": [0.96, 0.98, 1.54, 1.86, 2.25, 2.46, 2.48], "H286–H287": [2.13, 1.64, 1.49, 1.49, 1.58, 2.12, 2.43]}}, "r²SCAN": {"distance_along_it_angstrom": [0.0, 1.77, 3.27, 4.8, 6.25, 7.89, 9.4], "uncorrected_energy_eV": [0.0, 0.32, 0.48, 0.33, 0.86, -0.08, -0.24], "lengths_angstrom": {"N4–H286": [1.02, 1.02, 1.03, 1.03, 1.33, 3.0, 3.3], "N4–H287": [2.94, 1.99, 1.17, 1.04, 1.02, 1.02, 1.02], "Al195–O217": [1.87, 2.81, 3.31, 3.04, 3.29, 3.15, 3.08], "Al195–O264": [2.89, 2.01, 1.85, 1.86, 1.83, 1.83, 1.82], "Al196–O234": [2.13, 2.17, 2.37, 2.11, 2.16, 2.2, 2.43], "O217–Al224": [3.32, 3.38, 3.65, 3.46, 3.39, 3.22, 1.99], "Al220–O282": [2.68, 2.05, 1.96, 2.02, 2.03, 2.09, 2.07], "Al224–O245": [1.93, 1.95, 1.95, 1.97, 2.64, 2.55, 2.99], "O245–H286": [2.82, 2.69, 2.64, 2.32, 1.29, 0.98, 1.0], "O264–H287": [0.97, 0.98, 1.38, 1.84, 2.24, 2.45, 2.47], "H286–H287": [2.08, 1.64, 1.49, 1.49, 1.59, 2.16, 2.42]}}}, "hydrogen's_vibrations_in_r²SCAN": {"moving_atoms_with_all_others_held": ["H286", "H287"], "harmonic_modes_per_cm": {"start": [602, 838, 902, 958, 3374, 3592], "top": ["1122i", 627, 884, 1399, 1495, 3292], "end": [916, 923, 976, 1174, 2903, 3366]}, "zero_point_energy_to_add_eV": {"barrier": {"H": -0.159, "D": -0.113}, "reverse_barrier": {"H": -0.159, "D": -0.112}, "reaction_energy": {"H": 0.0, "D": 0.0}}}, "rates": {"about": "Estimates as (kT/h) exp(−barrier/kT), with any zero-point term above, and with no entropy or tunnelling. They are for atoms that already lie as at that end, so the supply of a reactant isn't in them. A barrier under 0.15 eV has none, nor has a path with no top between its ends, or an end that is held or that lies over a dip. The isotope ratio is from the harmonic partition functions of the modes above. An error of 0.1 eV is a factor of 18 at 125 °C, and of 6 at 400 °C.", "forward at 125 °C": {"log10_per_second": {"HSE06": 2.4, "HISS": 0.0, "r²SCAN": 3.9}, "spread_in_decades": 3.9, "rate_over_that_with_D_for_every_moving_H": 4.3}, "forward at 400 °C": {"log10_per_second": {"HSE06": 6.9, "HISS": 5.5, "r²SCAN": 7.8}, "spread_in_decades": 2.3, "rate_over_that_with_D_for_every_moving_H": 2.6}, "reverse at 125 °C": {"log10_per_second": {"HSE06": -0.8, "HISS": -3.4, "r²SCAN": 0.5}, "spread_in_decades": 3.9, "rate_over_that_with_D_for_every_moving_H": 3.9}, "reverse at 400 °C": {"log10_per_second": {"HSE06": 5.1, "HISS": 3.5, "r²SCAN": 5.8}, "spread_in_decades": 2.3, "rate_over_that_with_D_for_every_moving_H": 2.3}}, "electrons_in_HSE06": {"gap of GaN, eV": 3.21, "start": {"iao_charges": {"H286": 0.29, "H287": 0.4, "N4": -0.81, "O264": -0.75}}, "top": {"iao_charges": {"H286": 0.34, "H287": 0.31, "N4": -0.82, "O264": -0.89}}, "end": {"iao_charges": {"H286": 0.39, "H287": 0.3, "N4": -0.81, "O264": -0.89}}}, "ends_in_HSE06": {"start": [{"atom": "H286", "bonds_angstrom": {"N4": 1.015}}, {"atom": "H287", "bonds_angstrom": {"O264": 0.962}}, {"atom": "N4", "bonds_angstrom": {"H286": 1.015, "Ga19": 1.955, "Ga22": 1.955, "Ga18": 1.961}, "bond_angles_degrees": [104.3, 107.5, 108.2, 112.0, 112.1, 112.2]}, {"atom": "O264", "bonds_angstrom": {"H287": 0.962, "Al208": 1.803, "Al226": 1.867}, "bond_angles_degrees": [115.6, 116.2, 128.0]}], "end": [{"atom": "H286", "bonds_angstrom": {"O245": 0.993}}, {"atom": "H287", "bonds_angstrom": {"N4": 1.016}}, {"atom": "N4", "bonds_angstrom": {"H287": 1.016, "Ga19": 1.95, "Ga22": 1.952, "Ga18": 1.954}, "bond_angles_degrees": [105.2, 106.9, 107.6, 111.9, 112.3, 112.5]}, {"atom": "O264", "bonds_angstrom": {"Al208": 1.772, "Al195": 1.82, "Al226": 1.842}, "bond_angles_degrees": [109.9, 112.5, 123.4]}]}, "near_atoms_in_HSE06_angstrom": {"start": {"H287": [-0.9, -0.44, -1.63], "N4": [0.33, -0.26, 1.09], "H286": [0.37, -0.23, 0.07], "O264": [-1.69, -0.72, -1.15], "Ga19": [-1.01, 1.04, 1.67], "O242": [0.89, 1.76, -1.42], "Ga18": [-0.12, -2.09, 1.64], "O245": [2.04, -1.84, -1.56], "Ga22": [2.14, 0.25, 1.64], "Al220": [-0.51, 2.8, -0.94], "N14": [-2.78, 0.52, 1.08], "Al208": [-2.85, 0.6, -0.74], "Al226": [-1.88, -2.55, -0.87], "Al195": [-1.02, -0.35, -3.97], "N13": [-1.87, -2.57, 0.98], "O282": [-0.93, 1.24, -3.09], "O205": [0.83, -0.33, -3.48], "O269": [-2.34, 2.31, -1.19], "Al223": [1.22, -3.32, -0.98], "Al280": [3.46, -1.06, -0.88], "Al273": [0.88, 1.48, -3.24], "O190": [-0.48, -3.36, -1.55], "N37": [2.08, 0.24, 3.57], "O260": [-1.73, -1.96, -3.48], "Al224": [1.99, -1.7, -3.49], "O187": [-4.43, -0.03, -1.17], "O172": [1.1, -3.31, -3.53], "O285": [-3.52, -3.12, -1.28], "O235": [3.68, -0.96, -3.43], "O217": [-0.34, -0.76, -5.66], "O234": [-1.34, -1.64, -8.1], "Al196": [-0.55, -3.33, -9.13]}, "top, those over 0.1 Å from the start": {"H287": [0.0, 0.0, 0.0], "N4": [0.49, -0.46, 0.77], "H286": [1.15, -1.07, -0.19], "O264": [-1.73, -0.62, -1.3], "Ga19": [-1.11, 1.08, 1.68], "O242": [0.96, 1.69, -1.42], "Ga18": [-0.17, -2.15, 1.58], "O245": [1.79, -1.64, -1.15], "Al220": [-0.59, 2.64, -1.12], "Al226": [-1.93, -2.45, -1.02], "Al195": [-1.3, -0.27, -3.04], "O282": [-0.97, 1.56, -2.8], "O205": [0.57, -0.28, -3.49], "O269": [-2.5, 2.31, -1.11], "O260": [-1.84, -2.01, -3.36], "Al224": [1.8, -1.54, -3.81], "O172": [1.17, -3.16, -3.43], "O235": [3.48, -0.97, -3.45], "O217": [-0.25, -0.24, -6.16]}, "end, those over 0.1 Å from the start": {"H287": [0.28, -0.23, 0.08], "H286": [1.31, -1.13, -1.92], "O264": [-1.76, -0.63, -1.28], "O245": [1.82, -1.68, -1.27], "Al220": [-0.6, 2.67, -1.07], "Al226": [-1.93, -2.44, -0.95], "Al195": [-1.28, -0.28, -3.0], "O282": [-0.94, 1.55, -2.79], "O205": [0.64, -0.33, -3.21], "O269": [-2.51, 2.31, -1.13], "Al223": [1.14, -3.33, -0.89], "O260": [-1.81, -1.99, -3.39], "Al224": [1.6, -1.53, -4.24], "O187": [-4.53, -0.03, -1.14], "O172": [1.1, -3.16, -3.66], "O235": [3.39, -0.98, -3.55], "O217": [0.22, -1.02, -5.58], "O234": [-1.27, -1.48, -7.92], "Al196": [-0.51, -3.47, -9.15]}}, "run_times": ["r²SCAN relaxation in our DFT code (285 atoms): 92 s on 16 vCPUs (AMD EPYC).", "r²SCAN single point with a search for lower states in our DFT code, 5 runs (284 to 286 atoms): 141 to 308 s each on 16 vCPUs (AMD EPYC, Intel Xeon).", "sketches of the reaction's routes from a model of springs: 3 s on 2 vCPUs (AMD EPYC).", "searches for saddles and their ends with a learned potential, and not DFT (286 atoms): 34 s on one shared H100.", "search of the reaction's routes with the learned potential PET-MAD (286 atoms): 1,226 s on 16 vCPUs (Intel Xeon).", "r²SCAN single point in our DFT code, 2 runs (286 atoms): 72 to 76 s each on 16 vCPUs (Intel Xeon).", "r²SCAN relaxation of a reaction's end in our DFT code, 5 runs (284 to 286 atoms): 111 to 629 s each on 16 vCPUs (AMD EPYC, Intel Xeon).", "r²SCAN elastic band in our DFT code (286 atoms): 2,146 s on 16 vCPUs (AMD EPYC).", "HSE06 relaxation in our DFT code (285 atoms): 342 s on 16 vCPUs (AMD EPYC).", "HSE06 single point with a search for lower states in our DFT code (285 atoms): 611 s on 32 vCPUs (AMD EPYC).", "HSE06 relaxation of a reaction's end in our DFT code, 3 runs (284 to 286 atoms): 13 to 28 s each on one H200.", "HSE06 elastic band in our DFT code (286 atoms): 135 s on one H200.", "HSE06 single point with a search for lower states in our DFT code, 4 runs (284 to 286 atoms): 35 to 48 s each on one H200.", "HISS single point with a search for lower states in our DFT code, 4 runs (284 to 286 atoms): 50 to 53 s each on one H200.", "HISS single point with a search for lower states in our DFT code (285 atoms): 607 s on 32 vCPUs (AMD EPYC).", "r²SCAN displacements of hydrogen in our DFT code, 3 runs (286 atoms): 406 to 925 s each on 16 vCPUs (AMD EPYC, Intel Xeon)."]}